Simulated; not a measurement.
{"material": "amorphous Sb₄₈Ge₂₂Te₃₀", "family": "selector and phase-change alloys", "design": {"base": "Sb", "second": "Te", "second_percent": 30, "third": "Ge", "third_percent": 22, "fourth": null, "fourth_percent": 0}, "nominal_atomic_percent": {"Ge": 22.0, "Sb": 48.0, "Te": 30.0}, "method": "One cell of this glass, which learned potentials quenched from the melt and DFT then relaxed. One cell's values scatter about the glass's. The melts were cooled under a load, which was chosen to bring six trial glasses near their measured densities. So fast a quench leaves more disorder than a real glass has, and the composition may really crystallise or unmix. The cells were relaxed in r²SCAN+rVV10 at one k-point, without spin, first by VASP and then more tightly by our DFT code, which moved this cell's atoms by up to 0.05 Å. The density, the neighbours, the spectrum and HSE06's levels are our DFT code's, of the cells as it left them. The moduli, the formation energy and any dielectric constant are VASP's, of the cells as VASP had left them. A cell counts as relaxed if no force is over 0.15 eV/Å. A learned potential proposes how the ions follow a strain or a field, and directions in which it slides are pinned. That can leave one cell's modulus a fifth too high. The moduli are Voigt's averages, an upper bound. Neighbours are counted within 0.4 Å of the sum of their covalent radii but not across four-membered rings, and their means are over the atoms. The mean bond length averages each kind of bond's median. The formation energy is from the elements' crystals and molecules, whose runs had their own cutoff and k-meshes, with no correction. The electrons' responses are plain r²SCAN's. The spectrum is our DFT code's, of independent electrons on a 2×2×2 mesh, with the empty bands raised by HSE06's shift. Tauc's line is fitted where α is 100,000 to 400,000 per cm. The index is at 1550 nm, from that spectrum alone. The index leaves out the defects' absorption, below the Tauc gap or under 0.25 eV in r²SCAN. A nearly gapless cell's index can be a fifth from the others'. In plain r²SCAN this cell's gap is 0.35 eV at Γ, but it has none on the spectrum's mesh, so a gap at Γ overstates its band gap.", "check_against_measurements": {"summary": "Against measurements on chalcogenide films and glasses, this method's mean error, and its root-mean-square error in a change, were: density 3% low and 4% (32 cases, and 1 with no value); Young's modulus 14% low and 20% (32 cases); index 7% high and 11% (18 cases); dielectric constant κ 4% high and 24% (8 cases, and 2 with no value); Tauc gap 22% low and 29% (27 cases). Over amorphous materials of all sorts, they were 1% high and 2% for 50 bond lengths, and 1% high and 13% for 53 coordination numbers. Between like materials the Tauc gap did no better than predicting no change. There were too few cases to judge dielectric constant κ. No formation energy or thermal conductivity was compared. The check didn't have our DFT code's relaxation, spectra and levels, so the errors with those are untested.", "properties": {"density": {"bar": "met", "least_change_taken_as_resolved": "10%"}, "Young's modulus": {"bar": "missed, with an error in a change of 20%, against a bar of 13% and 44% for predicting no change", "least_change_taken_as_resolved": "22%"}, "refractive index": {"bar": "missed, with an error in a change of 11%, against a bar of 3.5% and 22% for predicting no change", "least_change_taken_as_resolved": "13%"}, "mean bond length": {"bar": "missed, with an error in a change of 2.7% among films, against a bar of 2% and 22% for predicting no change", "least_change_taken_as_resolved": "4%"}, "mean coordination number": {"bar": "missed, with an error in a change of 13% (15% among films), against a bar of 10% and 69% for predicting no change", "least_change_taken_as_resolved": "17%"}}, "failed": {"Tauc gap, between like materials": "an error in a change of 29%, against a bar of 9% and 24% for predicting no change"}}, "atoms_in_the_cell": {"Ge": 22, "Sb": 48, "Te": 30}, "density_g_per_cm3": 5.893, "youngs_modulus_gpa": null, "mean_coordination": 3.06, "mean_bond_length_angstrom": 2.774, "formation_energy_ev_per_atom": 0.084, "refractive_index": 5.3, "tauc_gap_ev": 0.335, "bulk_modulus_gpa": null, "shear_modulus_gpa": null, "hse06_gap_between_levels_at_gamma_ev": 0.489, "failures": ["It gave no response to a field. As VASP had left it, its gap in r²SCAN is under 0.25 eV, which is too narrow for a finite field."], "structure_from_the_learned_potential": {"cubic_cell_side_angstrom": 14.633, "positions_angstrom": {"Ge": [[8.968, 3.307, 6.222], [0.303, 2.808, 6.968], [12.227, 5.479, 7.745], [6.279, 1.999, 10.781], [3.63, 9.569, 10.06], [14.36, 1.371, 12.375], [1.713, 2.799, 9.0], [3.9, 3.875, 8.33], [11.522, 7.77, 8.494], [12.145, 11.634, 9.378], [13.219, 9.34, 9.369], [11.189, 0.616, 0.463], [1.345, 6.538, 0.373], [5.5, 12.214, 2.206], [10.137, 7.897, 0.497], [13.233, 13.874, 0.902], [13.165, 0.224, 10.412], [10.839, 8.857, 6.392], [2.384, 14.28, 1.472], [11.699, 1.45, 8.801], [12.553, 2.036, 6.522], [9.269, 0.861, 6.039]], "Sb": [[11.923, 6.438, 12.062], [5.77, 1.981, 8.101], [1.539, 11.742, 8.175], [6.643, 4.239, 4.96], [7.081, 6.664, 7.489], [3.733, 9.711, 2.884], [4.511, 10.178, 7.512], [11.562, 0.216, 4.741], [9.313, 0.276, 8.618], [9.647, 7.23, 10.264], [3.689, 4.576, 5.772], [0.444, 9.133, 7.528], [5.995, 9.419, 11.313], [14.428, 2.679, 1.425], [7.051, 10.179, 0.694], [4.42, 12.782, 12.73], [2.225, 7.295, 10.32], [9.422, 4.98, 12.892], [11.365, 4.291, 5.508], [0.049, 4.442, 3.675], [14.037, 4.894, 14.201], [7.936, 7.485, 13.719], [4.914, 5.928, 9.687], [9.241, 6.964, 5.376], [6.596, 4.53, 11.594], [8.455, 4.95, 2.517], [8.423, 0.068, 0.138], [2.185, 0.407, 10.111], [9.651, 12.017, 8.563], [1.761, 11.253, 11.002], [10.227, 11.402, 5.834], [6.894, 14.583, 5.297], [1.822, 10.972, 1.052], [10.971, 5.46, 1.1], [0.05, 11.468, 3.308], [11.901, 9.024, 13.435], [2.522, 5.631, 2.655], [1.447, 3.502, 12.76], [5.532, 4.005, 14.236], [6.303, 6.369, 1.163], [6.939, 12.238, 11.36], [3.716, 14.614, 7.673], [0.002, 8.94, 11.562], [7.414, 10.943, 5.524], [2.694, 11.406, 4.938], [7.411, 8.532, 3.87], [8.182, 3.135, 0.309], [11.486, 3.904, 9.832]], "Te": [[11.961, 12.885, 11.67], [6.211, 1.928, 3.405], [9.731, 9.555, 2.488], [3.836, 13.759, 3.964], [0.045, 14.359, 3.105], [12.341, 11.535, 1.369], [2.606, 2.368, 1.2], [0.506, 13.855, 13.694], [0.19, 4.379, 10.395], [0.127, 5.473, 6.968], [3.121, 6.485, 13.016], [8.661, 11.877, 13.782], [5.298, 14.194, 0.398], [13.862, 13.408, 8.143], [13.251, 8.862, 5.31], [4.788, 7.421, 5.99], [12.786, 6.576, 2.929], [7.915, 12.902, 3.226], [1.99, 2.186, 5.113], [8.371, 0.762, 11.893], [4.583, 10.004, 13.774], [1.897, 7.921, 4.152], [5.597, 12.726, 8.567], [11.144, 2.16, 2.652], [11.895, 2.163, 13.081], [7.385, 9.373, 8.333], [4.089, 1.235, 12.037], [8.78, 3.914, 8.782], [9.925, 9.747, 11.451], [0.013, 8.745, 0.856]]}}, "structure_relaxed_by_dft": {"cubic_cell_side_angstrom": 14.699, "positions_angstrom": {"Ge": [[8.956, 3.249, 6.418], [0.252, 2.828, 6.962], [12.216, 5.454, 7.826], [6.387, 2.031, 10.881], [3.607, 9.717, 10.309], [14.191, 1.396, 12.396], [1.586, 2.869, 9.046], [3.856, 3.864, 8.462], [11.559, 7.756, 8.56], [12.453, 11.654, 8.937], [13.323, 9.304, 9.323], [11.218, 0.63, 0.509], [1.24, 6.683, 0.28], [5.42, 12.361, 2.194], [10.362, 7.862, 0.554], [13.214, 13.89, 0.962], [13.879, 0.32, 10.095], [10.911, 8.869, 6.458], [2.246, 14.276, 1.442], [12.014, 1.401, 8.764], [12.601, 2.077, 6.46], [9.247, 0.778, 6.161]], "Sb": [[11.899, 6.538, 12.189], [5.631, 1.872, 8.224], [1.487, 11.637, 8.01], [6.7, 4.228, 5.026], [7.169, 6.733, 7.639], [3.637, 9.813, 2.768], [4.538, 10.207, 7.785], [11.547, 0.216, 4.806], [9.6, 0.195, 8.735], [9.679, 7.418, 10.384], [3.768, 4.566, 5.895], [0.536, 8.897, 7.559], [5.958, 9.47, 11.573], [14.367, 2.764, 1.418], [7.279, 10.345, 0.801], [4.518, 12.975, 12.667], [2.218, 7.424, 10.585], [9.268, 5.067, 12.697], [11.293, 4.317, 5.587], [0.318, 4.479, 3.577], [14.084, 4.909, 14.192], [8.111, 7.606, 13.857], [4.839, 5.96, 9.781], [9.216, 7.03, 5.459], [6.389, 4.617, 11.761], [8.596, 4.959, 2.523], [8.467, 0.093, 0.146], [1.969, 0.416, 10.071], [9.87, 12.036, 8.542], [1.591, 11.439, 10.936], [10.248, 11.375, 5.788], [6.807, 14.65, 5.403], [1.593, 10.971, 1.035], [11.201, 5.395, 1.143], [0.041, 11.542, 3.449], [12.06, 9.148, 13.507], [2.638, 5.788, 2.429], [1.334, 3.333, 12.793], [5.529, 4.041, 14.437], [6.453, 6.44, 1.191], [7.028, 12.248, 11.408], [3.519, 14.673, 7.639], [14.629, 9.165, 11.642], [7.43, 11.007, 5.554], [2.676, 11.565, 4.856], [7.445, 8.597, 3.917], [8.272, 3.261, 0.223], [11.604, 3.818, 9.893]], "Te": [[12.879, 12.846, 11.217], [6.379, 1.942, 3.442], [9.903, 9.415, 2.634], [3.8, 13.939, 3.849], [14.674, 14.387, 3.186], [12.151, 11.662, 1.483], [2.442, 2.249, 1.119], [0.36, 13.993, 13.766], [0.128, 4.482, 10.503], [14.69, 5.482, 6.869], [3.167, 6.831, 13.202], [8.836, 12.021, 13.852], [5.197, 14.325, 0.354], [13.883, 12.932, 7.097], [13.369, 8.868, 5.426], [4.888, 7.381, 6.048], [12.933, 6.382, 3.109], [7.819, 12.955, 3.266], [2.159, 1.976, 5.417], [8.423, 0.633, 11.985], [4.786, 10.258, 14.019], [2.01, 7.908, 4.136], [5.496, 12.754, 8.784], [10.967, 2.067, 2.741], [11.868, 2.312, 13.294], [7.266, 9.45, 8.375], [4.195, 1.278, 12.073], [8.859, 3.856, 8.994], [10.124, 9.978, 11.465], [14.482, 8.764, 0.99]]}}, "structure_as_vasp_had_left_it": {"cubic_cell_side_angstrom": 14.713, "positions_angstrom": {"Ge": [[8.969, 3.247, 6.421], [0.25, 2.832, 6.977], [12.229, 5.458, 7.839], [6.384, 2.027, 10.88], [3.603, 9.726, 10.311], [14.2, 1.397, 12.423], [1.589, 2.882, 9.06], [3.858, 3.882, 8.465], [11.567, 7.763, 8.565], [12.468, 11.667, 8.945], [13.333, 9.312, 9.333], [11.221, 0.617, 0.524], [1.25, 6.701, 0.272], [5.439, 12.369, 2.194], [10.366, 7.866, 0.54], [13.23, 13.9, 0.982], [13.891, 0.328, 10.119], [10.924, 8.874, 6.456], [2.252, 14.296, 1.447], [12.019, 1.4, 8.783], [12.61, 2.076, 6.476], [9.256, 0.772, 6.172]], "Sb": [[11.902, 6.544, 12.202], [5.629, 1.879, 8.217], [1.494, 11.653, 8.024], [6.709, 4.237, 5.033], [7.18, 6.73, 7.633], [3.665, 9.826, 2.782], [4.544, 10.219, 7.781], [11.564, 0.204, 4.82], [9.599, 0.191, 8.755], [9.677, 7.419, 10.387], [3.764, 4.578, 5.89], [0.543, 8.904, 7.57], [5.964, 9.477, 11.57], [14.37, 2.772, 1.43], [7.286, 10.351, 0.802], [4.509, 12.971, 12.674], [2.22, 7.422, 10.574], [9.262, 5.068, 12.701], [11.309, 4.323, 5.59], [0.318, 4.5, 3.59], [14.094, 4.924, 14.211], [8.101, 7.61, 13.86], [4.857, 5.981, 9.782], [9.229, 7.027, 5.448], [6.386, 4.612, 11.774], [8.597, 4.962, 2.529], [8.465, 0.083, 0.16], [1.978, 0.417, 10.074], [9.878, 12.037, 8.549], [1.587, 11.452, 10.957], [10.264, 11.385, 5.781], [6.806, 14.661, 5.41], [1.62, 11.001, 1.053], [11.207, 5.394, 1.143], [0.055, 11.551, 3.473], [12.07, 9.169, 13.507], [2.647, 5.799, 2.428], [1.339, 3.335, 12.819], [5.526, 4.03, 14.458], [6.445, 6.442, 1.194], [7.032, 12.265, 11.407], [3.515, 14.691, 7.622], [14.642, 9.16, 11.657], [7.436, 11.012, 5.562], [2.709, 11.58, 4.881], [7.438, 8.598, 3.914], [8.279, 3.255, 0.223], [11.615, 3.825, 9.914]], "Te": [[12.896, 12.856, 11.232], [6.381, 1.946, 3.444], [9.894, 9.43, 2.62], [3.815, 13.96, 3.855], [14.693, 14.408, 3.204], [12.193, 11.656, 1.516], [2.44, 2.264, 1.123], [0.361, 14.0, 13.788], [0.12, 4.487, 10.525], [14.705, 5.49, 6.876], [3.177, 6.817, 13.195], [8.844, 12.03, 13.859], [5.197, 14.335, 0.348], [13.896, 12.946, 7.098], [13.391, 8.872, 5.426], [4.891, 7.392, 6.04], [12.946, 6.407, 3.101], [7.84, 12.976, 3.265], [2.158, 1.978, 5.424], [8.42, 0.628, 12.001], [4.783, 10.26, 14.022], [2.015, 7.924, 4.138], [5.503, 12.771, 8.783], [10.978, 2.066, 2.755], [11.873, 2.309, 13.325], [7.287, 9.455, 8.368], [4.183, 1.274, 12.074], [8.865, 3.858, 9.001], [10.123, 9.988, 11.467], [14.511, 8.795, 0.975]]}}, "notes_on_the_results": {"why_null": "Values of youngs_modulus_gpa, bulk_modulus_gpa and shear_modulus_gpa that aren't known to be sound are left out."}, "run_times": ["melt and quench on a learned NEP in LAMMPS, and an anneal on PET-MAD-S 1.6, 6 runs (100 atoms): 1,079 to 1,379 s each on 4 vCPUs (AMD EPYC).", "r²SCAN+rVV10 relaxation in our DFT code, 6 runs (100 atoms): 69 to 181 s each on 8 vCPUs (AMD EPYC).", "r²SCAN optical spectrum and HSE06 levels in our DFT code, 6 runs (100 atoms): 110 to 136 s each on 16 vCPUs (AMD EPYC)."]}